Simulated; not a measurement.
{"formula": "Tl2SrUSe4", "space_group": "P2/m", "property": "altermagnetism and spin splitting", "method": {"name": "r²SCAN+rVV10", "program": "dft", "known_error": "Its classing of a given order agreed with a second analysis for all 137 antiferromagnets in our tests, so it is as sure as the calculated order and structure."}, "notes": ["The values leave out spin–orbit coupling.", "The remaining notes are on the crystal's structure and ground state.", "A partly filled 5f shell has several states in r²SCAN, and a calculation can end in one that is up to 0.1 eV per atom above the lowest, with another gap and another ranking of the magnetic orders.", "The moments on uranium are the spins alone, without the orbital moment, which opposes the spin and is usually as large or larger. The real moments on uranium, and their order, may be quite different, or they may vanish.", "r²SCAN puts the filled 5f levels of uranium too high and the empty ones too low, so the real gap may be much wider than r²SCAN's.", "With spin–orbit coupling a gap in r²SCAN+rVV10 is usually too narrow, so it needn't be nearer the real one than the gap without.", "r²SCAN+rVV10 can choose the wrong magnetic order, or give one to a crystal that really has none."], "structure": {"cell": {"a": 7.462, "b": 4.318, "c": 7.996, "beta": 107.96}, "sites": [["Tl", "1a", 0, 0, 0], ["Tl", "1e", 0.5, 0.5, 0], ["Sr", "1f", 0, 0.5, 0.5], ["U", "1g", 0.5, 0, 0.5], ["Se", "2m", 0.2646, 0, 0.7126], ["Se", "2n", 0.2817, 0.5, 0.2902]], "relaxed_in": "r²SCAN+rVV10", "starting_structure": "a calculated one from the Alexandria database"}, "values": {"is_altermagnet": false, "largest_spin_moment_within_a_sphere_μB": 2.02}, "ground_state": {"method": "r²SCAN+rVV10", "program": "dft", "energy_above_hull_meV_per_atom": 19, "magnetic_order": "antiferromagnetic"}, "notes_on_the_results": {"notes": ["In the calculated order, spins are parallel out to 7.46 Å, and opposed in all of the U–U pairs at 8.00 Å and in none at 8.62 Å. The real crystal's pattern can be another.", "It isn't an altermagnet, since a translation takes one spin's atoms to the other's, which makes the two spins' bands the same at every k-point. None of the orders that were searched is one."]}}